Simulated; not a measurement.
{"formula": "MnPd6Zn5", "space_group": "Cmmm", "property": "electric field gradients and quadrupole couplings", "method": {"name": "r²SCAN", "program": "our DFT code", "known_error": "In our tests on 74 crystals, none a known magnet or with a U, 83 quadrupole couplings lay typically 10% from the measured ones, but small ones can be far off, and in four salts with nearly degenerate d orbitals Fe's Mössbauer splittings were mostly 1.6 to 3 times too large."}, "notes": ["The gradients are for atoms at rest. Vzz is the tensor's principal value of largest size. A coupling is the size of eQVzz/h, for the isotope's tabulated quadrupole moment Q (Stone, IAEA, INDC(NDS)-0833, 2021). A site's number counts its element's sites in the structure's order.", "The gradients are those of the magnetic state, whose order, uneven filling of the orbitals or slight distortion can give a site a gradient or an asymmetry that the structure's symmetry forbids. Where it makes a site's atoms differ, the largest is given. An NQR line leaves out the hyperfine field of that order, which would split it.", "The remaining notes are on the crystal's structure and ground state.", "r²SCAN can give a metal moments that are too large, or that the real one lacks, and can choose the wrong order."], "caution": "Some of these results are doubtful; see the notes after them.", "structure": {"cell": {"a": 4.09, "b": 12.263, "c": 6.742}, "sites": [["Mn", "2a", 0, 0, 0], ["Pd", "4l", 0, 0.5, 0.255], ["Pd", "8n", 0, 0.168, 0.2521], ["Zn", "2d", 0, 0, 0.5], ["Zn", "4i", 0, 0.3347, 0], ["Zn", "4j", 0, 0.3341, 0.5]], "relaxed_in": "r²SCAN", "starting_structure": "a calculated one from the Alexandria database"}, "values": {"sites": {"Mn": {"Vzz_1e21_V_per_m2": -1.51, "asymmetry": 0.0, "Vzz_axis": "along c", "isotope": "55Mn", "quadrupole_coupling_size_MHz": 12.0, "highest_NQR_line_MHz": 3.61}, "Pd1": {"Vzz_1e21_V_per_m2": 3.97, "asymmetry": 0.09, "isotope": "105Pd", "quadrupole_coupling_size_MHz": 63.3, "highest_NQR_line_MHz": 19.0}, "Pd2": {"Vzz_1e21_V_per_m2": 4.68, "asymmetry": 0.01, "isotope": "105Pd", "quadrupole_coupling_size_MHz": 74.8, "highest_NQR_line_MHz": 22.4}, "Zn1": {"Vzz_1e21_V_per_m2": -2.25, "asymmetry": 0.26, "isotope": "67Zn", "quadrupole_coupling_size_MHz": 6.64, "highest_NQR_line_MHz": 1.97}, "Zn2": {"Vzz_1e21_V_per_m2": -1.55, "asymmetry": 0.01, "isotope": "67Zn", "quadrupole_coupling_size_MHz": 4.58, "highest_NQR_line_MHz": 1.37}, "Zn3": {"Vzz_1e21_V_per_m2": -1.67, "asymmetry": 0.22, "isotope": "67Zn", "quadrupole_coupling_size_MHz": 4.92, "highest_NQR_line_MHz": 1.46}}}, "ground_state": {"method": "r²SCAN", "program": "our DFT code", "energy_above_hull_meV_per_atom": 7, "magnetic_order": "antiferromagnetic"}, "notes_on_the_results": {"notes": ["By Löwdin's projections, Mn's d orbitals hold 5.47 electrons, and dxy + dx²−y² − (dxz + dyz)/2 − dz² is −0.01, with z along the axis of Vzz. These counts move charge from anions to cations, so they compare only between sites with like neighbours, and to about 0.03 electron. A positive imbalance makes Vzz more positive, but uneven p orbitals, which aren't counted, often outweigh it.", "The gradient at Pd1 and Pd2 is what is left of large parts that cancel. In our repeats of gradients over 0.3 × 10²¹ V/m² that passed our other checks, our DFT code's and VASP's sizes differed by over a quarter at 3 of 36 sites of Pd and 12 of 55 of Pt.", "At Pd1, Pd2, Zn1, Zn2 and Zn3, a coarser mesh of k-points may change the gradient by up to a quarter, or by 0.04 × 10²¹ V/m² where it is small."]}, "run_times": {"this_property": ["Our DFT code, r²SCAN single point with electric field gradients, 2 runs (24 atoms, spin-polarised): 50 s (288 k-points) and 75 s (576 k-points) on 16 vCPUs (AMD EPYC).", "Our DFT code, r²SCAN single point (24 atoms, 288 k-points, spin-polarised): 68 s on 16 vCPUs (AMD EPYC).", "Together these used 51 vCPU-minutes."]}}